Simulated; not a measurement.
{"fragment": "AlCpI", "formula": "AlC5H5I", "abbreviations": {"Cp": "cyclopentadienyl, C5H5"}, "face": "θ-CuAl₂(101)", "about": "Part of a network of reactions for the thermal atomic layer deposition of CuAl2 on itself. The slab was cut from the crystal at rev-vdW-DF2's lattice (a = 6.044, c = 4.870 Å), and is 6.3 Å thick, with its lowest 42% of atoms held and Al and Cu outermost. In rev-vdW-DF2 its surface energy is 20% above that of the lowest face that was tried, (001), at chemical potentials midway between those of the film's equilibria with its two neighbouring solids. In rev-vdW-DF2's tests of this slab with Cl, CO and an adatom, a finer k-mesh than the energies' moved an energy of adsorption by up to 0.03 eV (2.5%), a wider cell (where the site was the same) by 0.01 eV (1.1%), and more held layers by 0.11 eV (10.4%), where the percentages are of those energies' mean size. By rev-vdW-DF2's static energies this ending would take up more Al even at the film's Al-poor limit, so a lone fragment here binds to a face that would probably be partly covered. The film is taken to be this form of the crystal, though it may grow in another, or be amorphous.", "method": "Plane-wave PAW DFT. rev-vdW-DF2 made the structures and vibrations, from starts that learned potentials proposed, and r²SCAN+rVV10, optB88-vdW and RPBE are single points on those structures. optB88-vdW is close kin to rev-vdW-DF2, so their agreement shows little, and RPBE has no dispersion, so it binds large fragments too weakly. A star marks what is adsorbed. Each fragment is alone in its cell on a clean face, where a film that grows is crowded and rough. Energies are electronic, with no zero-point energy unless they say so. The slab is Al48Cu24, with its lowest 30 atoms held, in a cell of 1.41 nm² by 25 Å, with a dipole correction. Its k-mesh is 2×2 shifted for structures and 3×3 shifted for energies, which are extrapolated from a Gaussian smearing of 0.2 eV. Each energy had a search for lower electronic states. rev-vdW-DF2's also tested for a magnet, and the other methods have spin only where it found one. Free molecules and solids were relaxed in rev-vdW-DF2 too, in cells and meshes of their own, and each method has one cutoff for them and the slab. Atoms count as bonded within 1.22 times the sum of their covalent radii plus 0.1 Å, and hollows of different stacking aren't told apart. Wavenumbers are with the slab held still, so by the reduced mass the stretch of a bond to one of its atoms is too low, by up to about half where that atom is much the lighter.", "search": "The learned potential PET-MAD relaxed 112 starts, which were made by docking it at random sites. It then tried 96 changes to the lowest. Another learned potential relaxed 144 more starts. DFT relaxed 6 of the proposed structures.", "known_errors": ["Against 9 binding energies of H, O and small molecules on Ru, Rh and Ir, derived from measurements, the mean absolute error was 0.33 eV (29% of the mean size) in rev-vdW-DF2, 0.49 (43%) in r²SCAN+rVV10, 0.33 (29%) in optB88-vdW and 0.29 (25%) in RPBE. In rev-vdW-DF2, all of them were too strong. RPBE's error is mostly that of NH₃ and two alkanes, which it binds too weakly or not at all. In rev-vdW-DF2, 7 differences between them of over 0.2 eV (0.61 on average) were 25% off, and 100% had the right sign. So rev-vdW-DF2 missed our pass mark (0.2 eV and 25%, with differences under 50% off and 85% right in sign). Trends between faces are barely tested. No measured case had a halogen, a precursor or a large ligand, or was on Mo or a compound.", "In all 26 whole reactions that were checked against tabulated enthalpies (of metal halides, carbonyls and RuO₄), all four methods put the way from the gaseous precursor to the film too far uphill, by a mean 1.6 to 1.9 eV a molecule (47% to 57% of the mean size). Their spread doesn't show this error, and how it's shared among the steps is unknown.", "A random 75 early fragments were searched again, about three times as hard and from another seed. In rev-vdW-DF2 that found a state over 0.1 eV lower (3% of a mean formation energy) in 6 of them, by at most 0.8 eV. The larger ones among them had had about 50 to 65 starts on PET-MAD, where later ones have 112."], "first_starts_that_became_something_else_on_PET-MAD": {"Al(Cp)* + I*": 75}, "formation_energy_eV": {"reaction": "Al(solid) + 5 CH4(g) + HI(g) → AlCpI* + 8 H2(g)", "rev-vdW-DF2": 3.68, "r²SCAN+rVV10": 4.2, "optB88-vdW": 3.49, "RPBE": 5.39, "range": "1.90 eV, 45% of their mean size (0.71 eV without RPBE)", "signs": "agree"}, "in_rev-vdW-DF2": {"bonded": "Al to 1 Al and 1 Cu; C to 1 Al", "bonds_to_the_slab_Å": {"Al1–Cu(s)": [2.29], "Al1–Al(s)": [2.88], "C8–Al(s)": [2.43]}, "own_bonds_Å": {"Al1–C2": 2.14, "C2–C4": 1.45, "C4–C6": 1.38, "C6–C8": 1.45, "C2–C10": 1.44, "C8–C10": 1.41, "Al1–I12": 2.59}, "bader_charge_e": 0.11, "bader_charges_e": {"Al1": 1.54, "C2": -0.46, "C4": -0.05, "C6": -0.1, "C8": -0.29, "C10": -0.11, "I12": -0.71}, "work_function_eV": {"clean": 4.6, "with_it": 4.21}, "d_band_centre_of_the_bonded_atoms_when_clean_eV": -3.3, "largest_move_of_a_slab_atom_Å": 0.14, "wavenumbers_cm-1": "23 31 47 52 75 91 107 138 156 188 315 373 573 596 721 748 766 814 820 848 886 977 995 1040 1053 1100 1234 1323 1351 1391 1447 3060 3080 3092 3130 3133", "poses_and_their_eV_above_it_on_the_structures_mesh": [["Al to 2 Al and 1 Cu; C to 1 Al", 0.0], ["Al to 1 Al and 1 Cu; C to 1 Al", 0.0], ["Al to 1 Al and 1 Cu; I to 1 Al", 0.03]], "structure_Å": "Al1 0.00 0.00 1.74; C2 1.41 -0.27 3.33; H3 0.76 0.14 4.11; C4 2.64 0.34 2.90; H5 2.89 1.40 2.98; C6 3.44 -0.64 2.33; H7 4.44 -0.49 1.92; C8 2.74 -1.90 2.39; H9 3.18 -2.88 2.22; C10 1.50 -1.68 3.04; H11 0.78 -2.44 3.31; I12 -2.24 -0.76 2.80; Cu(s) 0.67 0.09 -0.45; Al(s) -0.76 2.17 -0.01; Al(s) 2.31 -1.63 0.01"}, "doubts": ["Some of these results are doubtful; see the notes after them."], "notes_on_the_results": {"doubts": ["In DFT 1 of its 6 starts didn't stay whole, and the lowest of those became Al(Cp)* + I*, so this minimum may be a high and short-lived one, whose energy is no guide to how strongly the face binds it."]}, "run_times": ["a search for a fragment's poses with the learned potential PET-MAD (84 atoms): 888 s on 16 vCPUs (AMD EPYC).", "relaxations with a learned potential, and not DFT (84 atoms): 32 s on one shared H100.", "rev-vdW-DF2 relaxation of a slab, 7 runs (72 to 84 atoms): 53 to 677 s each on 16 vCPUs (AMD EPYC, Intel Xeon).", "rev-vdW-DF2 single point on a slab, with a search for lower electronic states, 4 runs (72 to 84 atoms): 18 to 814 s each on 16 vCPUs (AMD EPYC, Intel Xeon).", "r²SCAN+rVV10 single point on a slab, with a search for lower electronic states, 2 runs (72 to 84 atoms): 322 to 492 s each on 16 vCPUs (Intel Xeon).", "optB88-vdW single point on a slab, with a search for lower electronic states, 2 runs (72 to 84 atoms): 32 to 375 s each on 16 vCPUs (Intel Xeon).", "RPBE single point on a slab, with a search for lower electronic states, 2 runs (72 to 84 atoms): 27 to 79 s each on 16 vCPUs (AMD EPYC, Intel Xeon).", "rev-vdW-DF2 force constants of an adsorbate by finite differences in the DFT code, 2 runs (84 atoms): 594 to 653 s each on 16 vCPUs (Intel Xeon)."]}